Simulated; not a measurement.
{"material": "YPb₃ on SiGe(110)", "family": "metallic compounds on silicon and germanium", "design": {"semiconductor": "SiGe", "face": "(110)", "contact": "YPb3"}, "name": "YPb₃ on SiGe(110)", "semiconductor": "SiGe", "semiconductor_face": "(110)", "contact": "YPb3", "contact_structure": "relaxed from COD 1522335", "contact_space_group": "Pm-3m", "spin": "none, so any magnetic order is left out", "terminating_element": null, "segregated_element": null, "method": "Periodic cells of alternating semiconductor and contact, each with two interfaces and its own orientation of the contact, which takes the strain. The learned potential PET-MAD chose each cell's endings and arrangement. Our DFT code then relaxed all but the semiconductor's middle in r²SCAN (PAW, 480 eV). A barrier joins r²SCAN's Fermi level to the bulk's HSE06 band edges through the electrostatic potential in that middle, with spin–orbit coupling in the valence edge. It and the interface energy are means of the cell's two interfaces. The interface energy is against the bulk semiconductor and the strained contact, whose strain energy is the learned potential's, at the chemical potentials given, which are in the middle of any range that is left free, and against the pure element for any added atoms. That with no reservoir has each cell at the potentials that favour it least, of those that the two crystals allow. A relaxation has settled once its forces are under 0.12 eV/Å and the next step promises under 0.03 eV, or once they are under 0.35 eV/Å and two steps have gained under 0.03 eV.", "check_against_measurements": {"summary": "This method failed its comparison with measurements on such contacts. Against published barriers of 12 compound contacts on Si and Ge, half of them sputtered nitrides and most with one reading, it was 0.30 eV off (root mean square). The difference between two contacts was 0.36 eV off, which is worse than the 0.26 eV of predicting none, and had the right sign in only 7 of 18 pairs that differ by 0.2 eV or more. Three of the nitrides, including the worst miss, had an amorphous layer at the interface, which the calculation lacks, but it fails without them too. SiGe and interface energies are unchecked. So these values are this method's, and aren't known to be a real contact's.", "properties": {}}, "notes": ["with one cell, the barrier is that of the arrangement found, and another search could give a different one", "every interface is clean and at 0 K; the search lets the outer 3 to 4 Å of each crystal mix, which for a reactive metal can take up most or all of the contact, as that may be only 11 Å thick", "the search is short and can miss the lowest arrangement, and the barriers have no image lowering or band bending", "the k-mesh is shifted to leave out the zone's centre, so states at a band's very edge aren't sampled; a negative barrier means that the Fermi level lies in the band, and its size is rough", "VASP supplied the band edges' small steps from the k-mesh to the true extrema, and the spin–orbit shift", "SiGe is an ordered crystal, which stands for the alloy with equal parts"], "electron_barrier_eV": 0.43, "hole_barrier_eV": 0.61, "hse06_band_gap_eV": 1.03, "interface_energy_J_per_m2": 0.24, "interface_energy_with_no_reservoir_J_per_m2": 0.78, "values_are": "means over the cells", "cells_without_a_result": 0, "barrier_standard_error_eV": 0.14, "barrier_standard_error_is": "from the 0.14 eV by which such a contact's cells usually scatter", "chemical_potentials_against_the_elements_eV": {"Si": 0.01, "Ge": 0.01, "Y": -0.76, "Pb": -0.25}, "cells": [{"contact_face": "(110)", "contact_strains_percent": [-1.2, -1.2], "area_angstrom2": 65.2, "formula": "Ge42Pb25Si42Y14", "electron_barrier_eV": 0.43, "hole_barrier_eV": 0.61, "interface_energy_J_per_m2": 0.24, "k_mesh": [4, 4, 1], "largest_force_eV_per_angstrom": 0.094, "relaxation_settled": true, "thickest_mixed_layer_angstrom": 0.0, "contact_atoms": 39, "contact_atoms_over_3.6_angstrom_from_the_semiconductors": 28, "structure_from_the_learned_potential": {"lattice_angstrom": [[3.921, 5.545, 0.0], [-7.841, 5.545, 0.0], [-2.997, -0.671, 44.882]], "species": ["Pb", "Pb", "Pb", "Pb", "Y", "Y", "Pb", "Y", "Y", "Ge", "Si", "Si", "Ge", "Si", "Ge", "Si", "Ge", "Si", "Ge", "Si", "Ge", "Ge", "Ge", "Si", "Si", "Si", "Ge", "Si", "Si", "Si", "Ge", "Ge", "Ge", "Si", "Si", "Si", "Ge", "Ge", "Ge", "Si", "Si", "Si", "Ge", "Ge", "Ge", "Si", "Si", "Si", "Ge", "Ge", "Ge", "Si", "Si", "Si", "Ge", "Ge", "Ge", "Si", "Si", "Si", "Ge", "Ge", "Ge", "Si", "Si", "Si", "Ge", "Ge", "Ge", "Si", "Si", "Si", "Ge", "Ge", "Ge", "Ge", "Ge", "Ge", "Si", "Si", "Si", "Ge", "Si", "Si", "Si", "Ge", "Ge", "Ge", "Ge", "Si", "Si", "Si", "Ge", "Y", "Y", "Pb", "Pb", "Y", "Y", "Pb", "Pb", "Pb", "Pb", "Y", "Pb", "Y", "Pb", "Pb", "Pb", "Pb", "Pb", "Y", "Pb", "Y", "Pb", "Pb", "Pb", "Pb", "Pb", "Y", "Pb", "Y", "Pb"], "cartesian_positions_angstrom": [[-3.643, 9.633, -18.204], [-5.492, 6.892, -18.066], [0.202, 6.943, -17.656], [-1.806, 4.259, -17.686], [-4.957, 4.136, -16.4], [-0.405, 1.148, -16.36], [0.908, 4.283, -15.97], [-4.266, 8.239, -15.467], [-1.917, 4.035, -14.458], [-1.886, 7.236, -14.006], [-4.057, 5.622, -13.904], [-3.876, 10.738, -13.827], [-6.123, 6.915, -13.806], [0.106, 5.781, -13.744], [-1.73, 1.31, -13.697], [-1.908, 8.292, -11.831], [-3.91, 4.226, -11.838], [1.892, 2.726, -11.801], [0.014, 4.234, -11.797], [-1.91, 2.773, -11.745], [-3.924, 9.58, -11.743], [-1.932, 6.957, -9.83], [-5.895, 6.911, -9.821], [-3.893, 5.57, -9.841], [-3.925, 11.056, -9.83], [-0.0, 5.56, -9.804], [1.972, 6.927, -9.78], [-5.884, 8.296, -7.851], [-1.952, 8.331, -7.858], [-1.954, 2.787, -7.835], [-3.912, 4.176, -7.869], [-3.929, 9.692, -7.851], [0.015, 4.159, -7.846], [-3.914, 5.547, -5.891], [-7.843, 5.54, -5.888], [0.002, 5.547, -5.884], [-1.954, 6.939, -5.893], [-5.88, 6.924, -5.882], [1.963, 6.932, -5.882], [-1.96, 8.317, -3.921], [-5.881, 8.317, -3.921], [-1.96, 2.772, -3.921], [-3.921, 4.158, -3.921], [-3.921, 9.703, -3.921], [0.0, 4.158, -3.921], [-3.921, 5.545, -1.96], [0.0, 0.0, -1.96], [0.0, 5.545, -1.96], [-1.96, 6.931, -1.96], [-5.881, 6.931, -1.96], [1.96, 6.931, -1.96], [-1.96, 8.317, 0.0], [-5.881, 8.317, 0.0], [-1.96, 2.772, 0.0], [-3.921, 4.158, 0.0], [-3.921, 9.703, 0.0], [0.0, 4.158, 0.0], [-3.921, 5.545, 1.96], [-7.841, 5.545, 1.96], [0.0, 5.545, 1.96], [-1.96, 6.931, 1.96], [-5.881, 6.931, 1.96], [1.96, 6.931, 1.96], [-1.96, 8.317, 3.921], [1.96, 2.772, 3.921], [-1.96, 2.772, 3.921], [-3.921, 4.158, 3.921], [-3.921, 9.703, 3.921], [0.0, 4.158, 3.921], [-3.924, 5.546, 5.892], [-7.833, 5.557, 5.881], [-0.017, 5.528, 5.889], [-1.961, 6.934, 5.897], [-5.872, 6.947, 5.895], [1.944, 6.912, 5.872], [-0.039, 4.119, 7.842], [-3.886, 9.726, 7.847], [-3.932, 4.171, 7.87], [-5.859, 8.353, 7.856], [-2.006, 2.742, 7.828], [-1.956, 8.308, 7.879], [1.89, 6.815, 9.734], [-7.786, 5.624, 9.784], [-0.1, 5.455, 9.833], [-3.903, 5.53, 9.868], [-5.81, 7.011, 9.848], [-1.997, 6.952, 9.876], [-0.206, 4.011, 11.766], [-3.872, 4.115, 11.828], [-5.705, 8.483, 11.805], [-2.016, 2.411, 11.813], [-2.016, 8.393, 11.85], [-3.864, 10.028, 11.873], [0.517, 1.521, 13.511], [1.41, 5.423, 13.541], [-4.841, 5.512, 14.154], [-1.14, 7.031, 14.06], [-2.104, 3.776, 14.359], [-3.844, 8.732, 14.597], [0.856, 3.521, 16.061], [-1.039, 0.872, 16.2], [-4.759, 3.458, 16.538], [-2.905, 6.133, 16.613], [-6.033, 6.531, 17.936], [-3.864, 9.152, 18.096], [-1.769, 3.484, 18.372], [0.199, 6.223, 18.182], [-4.803, 3.506, 19.952], [-2.82, 6.316, 19.974], [-0.846, 0.696, 19.989], [1.161, 3.532, 19.965], [-3.776, 9.013, 21.717], [-5.732, 6.254, 21.612], [0.21, 6.213, 21.914], [-1.818, 3.501, 21.77], [-2.761, 6.23, 23.493], [-4.71, 3.495, 23.402], [1.137, 3.454, 23.452], [-0.79, 0.738, 23.49], [-5.62, 6.198, 25.158], [-3.682, 8.998, 25.134], [-1.858, 3.542, 25.39], [0.061, 6.37, 25.293]]}, "structure_relaxed_in_r2scan": {"lattice_angstrom": [[3.921, 5.545, 0.0], [-7.841, 5.545, 0.0], [-3.069, -0.629, 44.951]], "species": ["Pb", "Pb", "Pb", "Pb", "Y", "Y", "Pb", "Y", "Y", "Ge", "Si", "Si", "Ge", "Si", "Ge", "Si", "Ge", "Si", "Ge", "Si", "Ge", "Ge", "Ge", "Si", "Si", "Si", "Ge", "Si", "Si", "Si", "Ge", "Ge", "Ge", "Si", "Si", "Si", "Ge", "Ge", "Ge", "Si", "Si", "Si", "Ge", "Ge", "Ge", "Si", "Si", "Si", "Ge", "Ge", "Ge", "Si", "Si", "Si", "Ge", "Ge", "Ge", "Si", "Si", "Si", "Ge", "Ge", "Ge", "Si", "Si", "Si", "Ge", "Ge", "Ge", "Si", "Si", "Si", "Ge", "Ge", "Ge", "Ge", "Ge", "Ge", "Si", "Si", "Si", "Ge", "Si", "Si", "Si", "Ge", "Ge", "Ge", "Ge", "Si", "Si", "Si", "Ge", "Y", "Y", "Pb", "Pb", "Y", "Y", "Pb", "Pb", "Pb", "Pb", "Y", "Pb", "Y", "Pb", "Pb", "Pb", "Pb", "Pb", "Y", "Pb", "Y", "Pb", "Pb", "Pb", "Pb", "Pb", "Y", "Pb", "Y", "Pb"], "cartesian_positions_angstrom": [[-3.608, 9.643, -18.135], [-5.512, 6.863, -17.991], [0.168, 6.84, -17.729], [-1.797, 4.224, -17.732], [-4.897, 4.023, -16.36], [-0.444, 1.184, -16.323], [0.95, 4.287, -15.982], [-4.266, 8.251, -15.4], [-1.881, 4.08, -14.453], [-1.894, 7.254, -13.992], [-4.08, 5.595, -13.864], [-3.906, 10.793, -13.803], [-6.112, 6.907, -13.764], [0.087, 5.796, -13.702], [-1.776, 1.356, -13.694], [-1.925, 8.296, -11.816], [-3.917, 4.212, -11.817], [1.894, 2.732, -11.778], [0.006, 4.236, -11.772], [-1.923, 2.779, -11.723], [-3.934, 9.602, -11.734], [-1.94, 6.954, -9.822], [-5.905, 6.916, -9.808], [-3.902, 5.57, -9.83], [-3.934, 11.063, -9.819], [-0.007, 5.555, -9.782], [1.961, 6.928, -9.771], [-5.885, 8.296, -7.843], [-1.956, 8.328, -7.858], [-1.96, 2.784, -7.828], [-3.916, 4.178, -7.864], [-3.931, 9.697, -7.849], [0.01, 4.156, -7.834], [-3.916, 5.545, -5.888], [-7.844, 5.537, -5.886], [-0.001, 5.546, -5.879], [-1.957, 6.942, -5.891], [-5.881, 6.926, -5.878], [1.962, 6.932, -5.878], [-1.96, 8.317, -3.921], [-5.881, 8.317, -3.921], [-1.96, 2.772, -3.921], [-3.921, 4.158, -3.921], [-3.921, 9.703, -3.921], [0.0, 4.158, -3.921], [-3.921, 5.545, -1.96], [0.0, 0.0, -1.96], [0.0, 5.545, -1.96], [-1.96, 6.931, -1.96], [-5.881, 6.931, -1.96], [1.96, 6.931, -1.96], [-1.96, 8.317, 0.0], [-5.881, 8.317, 0.0], [-1.96, 2.772, 0.0], [-3.921, 4.158, 0.0], [-3.921, 9.703, 0.0], [0.0, 4.158, 0.0], [-3.921, 5.545, 1.96], [-7.841, 5.545, 1.96], [0.0, 5.545, 1.96], [-1.96, 6.931, 1.96], [-5.881, 6.931, 1.96], [1.96, 6.931, 1.96], [-1.96, 8.317, 3.921], [1.96, 2.772, 3.921], [-1.96, 2.772, 3.921], [-3.921, 4.158, 3.921], [-3.921, 9.703, 3.921], [0.0, 4.158, 3.921], [-3.923, 5.545, 5.887], [-7.832, 5.56, 5.876], [-0.017, 5.526, 5.882], [-1.961, 6.934, 5.889], [-5.87, 6.951, 5.893], [1.944, 6.913, 5.869], [-0.039, 4.121, 7.832], [-3.884, 9.726, 7.834], [-3.929, 4.175, 7.861], [-5.858, 8.355, 7.852], [-2.004, 2.746, 7.821], [-1.954, 8.309, 7.864], [1.889, 6.818, 9.723], [-7.788, 5.623, 9.759], [-0.102, 5.471, 9.805], [-3.894, 5.527, 9.854], [-5.807, 6.996, 9.832], [-1.992, 6.968, 9.862], [-0.183, 4.008, 11.717], [-3.864, 4.135, 11.83], [-5.705, 8.507, 11.748], [-2.013, 2.437, 11.788], [-1.997, 8.403, 11.834], [-3.868, 10.018, 11.839], [0.504, 1.523, 13.367], [1.449, 5.426, 13.464], [-4.893, 5.517, 14.164], [-1.119, 6.963, 14.002], [-2.094, 3.771, 14.326], [-3.862, 8.711, 14.544], [0.868, 3.501, 16.014], [-1.006, 0.853, 16.138], [-4.735, 3.421, 16.519], [-2.87, 6.116, 16.597], [-5.945, 6.488, 17.951], [-3.873, 9.171, 18.033], [-1.698, 3.439, 18.276], [0.221, 6.22, 18.245], [-4.77, 3.51, 19.956], [-2.8, 6.336, 19.952], [-0.842, 0.723, 20.006], [1.142, 3.536, 19.984], [-3.808, 9.074, 21.753], [-5.726, 6.279, 21.695], [0.146, 6.251, 21.857], [-1.822, 3.499, 21.786], [-2.818, 6.252, 23.51], [-4.759, 3.499, 23.451], [1.143, 3.474, 23.484], [-0.808, 0.728, 23.514], [-5.706, 6.218, 25.293], [-3.714, 8.989, 25.199], [-1.8, 3.473, 25.359], [0.023, 6.369, 25.337]]}}], "notes_on_the_results": {"notes": ["the search could add or remove atoms at the chemical potentials given, as if from a reservoir, and the interface energy includes what that gained; had the two crystals been their only source, with pure elements left over, the same cells would give 0.78 J/m², or less if those elements reacted in turn"]}, "run_times": ["structure search with the learned potential PET-MAD (123 atoms): 377 s on 16 vCPUs (AMD EPYC).", "r²SCAN relaxation in our DFT code (123 atoms): 122 s on 16 vCPUs (Intel Xeon).", "r²SCAN single point in our DFT code (123 atoms): 985 s on 16 vCPUs (Intel Xeon)."]}